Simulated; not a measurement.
{"series": "a proton's hop in amorphous SiO₂, towards the channel's middle, in a stack of amorphous SiO₂ on amorphous InGaZnO₄, by its depth at interface 2, amorphous InGaZnO₄ over amorphous SiO₂", "what_changes": "its depth, and with it the local bonds and strain, which differ from site to site", "about": "These values are gathered from the members' own records, and the series may have further members that aren't given here. A pair of members is compared in the methods that have both. The methods disagree on it if two put it in opposite orders, each by more than any stated margin, and it's otherwise too close to tell if one is within that margin. Signs are counted likewise. A percentage is null where the mean size is within the margin. Agreement between methods doesn't show that they're right.", "quantities": [{"quantity": "the barrier from the start, in eV", "methods_and_checks": ["Plane-wave PAW DFT, with waves that fade out about a cutoff of 510 eV and end at 561, the one k-point (¼, ¼, ¼) and 0.01 eV of Gaussian smearing. A learned potential proposed each route, and r²SCAN and HSE06 each relaxed its ends and its elastic band, unless a member's note says otherwise. The other hybrids are single points on HSE06's path, and the other functionals on r²SCAN's. Each member has its own lowest route, so the partner atoms can differ, as well as what the series changes. A route has a start and an end. Each is this route's own local minimum, with the reactants or the products side by side, and their lowest form can lie well under it. Against 10 measured activation energies of H₂'s reaction with dangling bonds and of the H's loss, with zero-point terms, HSE06 was 0.35 eV off on average (16% of their size). That missed our marks, but beat predicting no change between like cases. The others' mean misses were: HISS 0.36 eV (17%), r²SCAN 0.39 eV (18%). At the Si and Ge of a channel, its barriers counted from H₂ in the gas were on average 0.33 eV too low (21%), and its energies to free an H atom 0.48 eV too high (18%). Some of the measured barriers count from H₂ dissolved in the oxide, which could move that first error by 0.1 eV (6%) either way. Those are all in Si, SiGe, SiC or SiO₂, and no other material's, passivant's or step's energy was checked."], "members": [{"member": "at a depth of 0.1 Å (O180, which was bonded to two In and one Si)", "note": "The two paths differ in whether Zn51–O225 changes, so some of the functionals' spread may come from that.", "HSE06": 0.81, "HISS": 0.87, "r²SCAN": 0.85}, {"member": "at a depth of 3.0 Å (O120, which was bonded to two Si)", "HSE06": 0.12, "HISS": 0.19, "r²SCAN": 0.12}], "agreement": {"margin": 0.05, "all methods": {"on_each_member's_sign": {"agree": 2, "disagree": 0}, "on_each_pair's_order": {"agree": 1, "disagree": 0}}, "HISS against HSE06": {"on_each_member's_sign": {"agree": 2, "disagree": 0}, "on_each_pair's_order": {"agree": 1, "disagree": 0}, "mean_difference": 0.065, "mean_absolute_difference_as_percent_of_the_mean_size": 14.0, "mean_absolute_difference_in_changes_between_members_as_percent_of_their_mean_size": 1.4}, "r²SCAN against HSE06": {"on_each_member's_sign": {"agree": 2, "disagree": 0}, "on_each_pair's_order": {"agree": 1, "disagree": 0}, "mean_difference": 0.02, "mean_absolute_difference_as_percent_of_the_mean_size": 4.3, "mean_absolute_difference_in_changes_between_members_as_percent_of_their_mean_size": 5.8}}}, {"quantity": "the reverse barrier, in eV", "methods_and_checks": ["Plane-wave PAW DFT, with waves that fade out about a cutoff of 510 eV and end at 561, the one k-point (¼, ¼, ¼) and 0.01 eV of Gaussian smearing. A learned potential proposed each route, and r²SCAN and HSE06 each relaxed its ends and its elastic band, unless a member's note says otherwise. The other hybrids are single points on HSE06's path, and the other functionals on r²SCAN's. Each member has its own lowest route, so the partner atoms can differ, as well as what the series changes. A route has a start and an end. Each is this route's own local minimum, with the reactants or the products side by side, and their lowest form can lie well under it. Against 10 measured activation energies of H₂'s reaction with dangling bonds and of the H's loss, with zero-point terms, HSE06 was 0.35 eV off on average (16% of their size). That missed our marks, but beat predicting no change between like cases. The others' mean misses were: HISS 0.36 eV (17%), r²SCAN 0.39 eV (18%). At the Si and Ge of a channel, its barriers counted from H₂ in the gas were on average 0.33 eV too low (21%), and its energies to free an H atom 0.48 eV too high (18%). Some of the measured barriers count from H₂ dissolved in the oxide, which could move that first error by 0.1 eV (6%) either way. Those are all in Si, SiGe, SiC or SiO₂, and no other material's, passivant's or step's energy was checked."], "members": [{"member": "at a depth of 0.1 Å (O180, which was bonded to two In and one Si)", "note": "The two paths differ in whether Zn51–O225 changes, so some of the functionals' spread may come from that.", "HSE06": 1.29, "HISS": 1.32, "r²SCAN": 1.42}, {"member": "at a depth of 3.0 Å (O120, which was bonded to two Si)", "HSE06": 0.33, "HISS": 0.39, "r²SCAN": 0.29}], "agreement": {"margin": 0.05, "all methods": {"on_each_member's_sign": {"agree": 2, "disagree": 0}, "on_each_pair's_order": {"agree": 1, "disagree": 0}}, "HISS against HSE06": {"on_each_member's_sign": {"agree": 2, "disagree": 0}, "on_each_pair's_order": {"agree": 1, "disagree": 0}, "mean_difference": 0.045, "mean_absolute_difference_as_percent_of_the_mean_size": 5.6, "mean_absolute_difference_in_changes_between_members_as_percent_of_their_mean_size": 3.1}, "r²SCAN against HSE06": {"on_each_member's_sign": {"agree": 2, "disagree": 0}, "on_each_pair's_order": {"agree": 1, "disagree": 0}, "mean_difference": 0.045, "mean_absolute_difference_as_percent_of_the_mean_size": 10.5, "mean_absolute_difference_in_changes_between_members_as_percent_of_their_mean_size": 17.7}}}, {"quantity": "the reaction energy, in eV", "methods_and_checks": ["Plane-wave PAW DFT, with waves that fade out about a cutoff of 510 eV and end at 561, the one k-point (¼, ¼, ¼) and 0.01 eV of Gaussian smearing. A learned potential proposed each route, and r²SCAN and HSE06 each relaxed its ends and its elastic band, unless a member's note says otherwise. The other hybrids are single points on HSE06's path, and the other functionals on r²SCAN's. Each member has its own lowest route, so the partner atoms can differ, as well as what the series changes. A route has a start and an end. Each is this route's own local minimum, with the reactants or the products side by side, and their lowest form can lie well under it. Against 10 measured activation energies of H₂'s reaction with dangling bonds and of the H's loss, with zero-point terms, HSE06 was 0.35 eV off on average (16% of their size). That missed our marks, but beat predicting no change between like cases. The others' mean misses were: HISS 0.36 eV (17%), r²SCAN 0.39 eV (18%). At the Si and Ge of a channel, its barriers counted from H₂ in the gas were on average 0.33 eV too low (21%), and its energies to free an H atom 0.48 eV too high (18%). Some of the measured barriers count from H₂ dissolved in the oxide, which could move that first error by 0.1 eV (6%) either way. Those are all in Si, SiGe, SiC or SiO₂, and no other material's, passivant's or step's energy was checked."], "members": [{"member": "at a depth of 0.1 Å (O180, which was bonded to two In and one Si)", "note": "The two paths differ in whether Zn51–O225 changes, so some of the functionals' spread may come from that.", "HSE06": -0.48, "HISS": -0.45, "r²SCAN": -0.57}, {"member": "at a depth of 3.0 Å (O120, which was bonded to two Si)", "HSE06": -0.21, "HISS": -0.2, "r²SCAN": -0.18}], "agreement": {"margin": 0.05, "all methods": {"on_each_member's_sign": {"agree": 2, "disagree": 0}, "on_each_pair's_order": {"agree": 1, "disagree": 0}}, "HISS against HSE06": {"on_each_member's_sign": {"agree": 2, "disagree": 0}, "on_each_pair's_order": {"agree": 1, "disagree": 0}, "mean_difference": 0.02, "mean_absolute_difference_as_percent_of_the_mean_size": 5.8, "mean_absolute_difference_in_changes_between_members_as_percent_of_their_mean_size": 7.4}, "r²SCAN against HSE06": {"on_each_member's_sign": {"agree": 2, "disagree": 0}, "on_each_pair's_order": {"agree": 1, "disagree": 0}, "mean_difference": -0.03, "mean_absolute_difference_as_percent_of_the_mean_size": 17.4, "mean_absolute_difference_in_changes_between_members_as_percent_of_their_mean_size": 44.4}}}]}